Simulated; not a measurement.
{"formula": "CsRb2K3Cl6", "space_group": "C2/m", "property": "Bader charges", "method": {"name": "r²SCAN+rVV10, with Bader's analysis of the density", "program": "our DFT code", "known_error": "In our tests on over 100 crystals, our DFT code's and VASP's mean charges of an element differed by 0.01 e in the median, and by about 0.3 e at most, in perchlorates, where our DFT code's match a calculation with all the electrons."}, "notes": ["A Bader charge is not an oxidation state: in a salt it's usually smaller, and in an alloy it also counts how the atoms share the space.", "Our own script averages the atoms' charges, and gives any maximum of the density on a bond between two like atoms of a non-metal or metalloid to those atoms.", "The remaining notes are on the crystal's structure and ground state.", "The gap of a halide in r²SCAN+rVV10 is typically 25 to 35% too narrow, by our tests."], "structure": {"cell": {"a": 19.944, "b": 4.544, "c": 9.176, "beta": 103.82}, "sites": [["Cs", "2a", 0, 0, 0], ["Rb", "4i", 0.3326, 0, 0.6655], ["K", "2c", 0, 0, 0.5], ["K", "4i", 0.3339, 0, 0.169], ["Cl", "4i", 0.164, 0, 0.5897], ["Cl", "4i", 0.1739, 0, 0.0781], ["Cl", "4i", 0.4973, 0, 0.2701]], "relaxed_in": "r²SCAN+rVV10", "starting_structure": "a calculated one from the Alexandria database"}, "values": {"mean_charges_e": {"Cs": 0.84, "Rb": 0.85, "K": 0.85, "Cl": -0.85}, "mean_basin_volumes_Å3": {"Cs": 38.0, "Rb": 29.0, "K": 21.8, "Cl": 39.6}}, "ground_state": {"method": "r²SCAN+rVV10", "program": "our DFT code", "energy_above_hull_meV_per_atom": 17, "magnetic_order": "none"}, "run_times": {"this_property": ["Our DFT code, r²SCAN+rVV10 single point with Bader charges (12 atoms, 96 k-points): 7 s on 16 vCPUs (AMD EPYC)."]}}